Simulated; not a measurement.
{"film": "amorphous HfO₂", "gas": "CH₃OH", "bond": "Hf–O", "reaction": "Hf–O + CH₃OH → Hf–OCH₃ + H–O", "method": "Plane-wave PAW DFT in VASP 6.6.1, at Γ, in fixed periodic cells with one molecule and no spin. The learned potential PET-MAD, with D3(BJ), proposed paths from each bond's roomiest sides, chose the bonds that DFT repeats, and chose the optimiser's steps. r²SCAN+rVV10 converged every minimum and saddle on its own forces at 400 eV, and relaxed down both sides of each saddle. Vibrations, and the energies that an outcome or a doubt quotes, are also at those settings. The other energies are single points at those structures, at 600 eV and with harder PAW datasets for most non-metals, in r²SCAN+rVV10, r²SCAN, rev-vdW-DF2 and PBE0-D3(BJ), of which the last three may prefer other structures. The top and the products were also tried as a triplet and with opposed spins, in r²SCAN+rVV10.", "cells": "The film is modelled by 6 periodic cells, with no surface, which were chosen from 12 for a low energy and a wide gap. First the learned potential PET-MAD-S 1.6 quenched them from the melt at a median of about 70 K/ps, with springs to keep hot anions from pairing. r²SCAN, in an earlier build of our DFT code, then aged each by keeping whichever of over 100 local disturbances lowered it, and r²SCAN+rVV10 relaxed it to zero stress. This record uses 3 of them, with their atoms relaxed again in VASP.", "atoms_in_a_cell": {"Hf": 36, "O": 72}, "check_against_measurements": "These reactions missed our check against the literature, which is thin, and covers only H₂O and H₂ at Si–O, Ge–O, Si–Si and Si–N. With zero-point energies, r²SCAN+rVV10's lowest energies of reaction were 0.5 to 1.6 eV under four measured enthalpies, in silica, a sodium silicate and amorphous silicon, with one sign right. That mean error of 1.1 eV, or 530% of their size, misses both our first mark of 35% and the looser 0.3 eV that replaced it. Looking afterwards, we found each measured value between our lowest and typical ones, so these quickly made cells' most strained bonds are probably weaker than those that such measurements see. Only two of three measured orders were right, as H₂ came out harder to free from silicon than from its nitride. Two barriers met their mark of 25% on average, which says little: H₂'s release from silicon was 36% too high, and SiO₂'s typical barrier for H₂O matched a value that a model only extrapolates from the growth of cracks.", "known_errors": "In 14 such reactions of small molecules, all four functionals put the top too low against CCSD(T), by 0.16 to 0.23 eV on average (12 to 18%). So their agreement doesn't bound the error, and a rate may be 10³ to 10⁴ times too high at 25 °C, though tunnelling would raise the true one. Their energies of reaction were 0.03 to 0.05 eV off (4 to 8%). At 26 bonds in films, none of them a sulphide or selenide, our second DFT code agreed in r²SCAN+rVV10 to about 0.01 eV (1 to 2%). So did a 2×2×2 mesh, but for In₂O₃ and silicon's Si–Si, where it was 0.05 to 0.08 eV higher (3 to 13%). The search can miss the molecule's lowest pose near a bond, which leaves a barrier too low. The rest is by the learned potential. In a cell twice as wide, tops moved by 0.05 eV on average (3%) and products by 0.08 eV (13%), mostly down. The choice of random bonds leaves a typical value unsure by about 0.2 eV (11% of a top, and 27% of an energy of reaction), and a lowest value depends on these cells' few most strained bonds. The search is less sure in a film with a metal. In three of six such cases, twice the effort found a top or products 0.3 to 0.4 eV lower (about half the lowest values' mean size). It moved medians by up to 0.4 eV (45% of their mean size) for H₂O, and by up to 1.9 eV (160%) for HBr in Al₂O₃, so a large molecule's typical values in a dense film mean little.", "definitions": "The molecule H–Y splits across one of the film's bonds M–X, to give M–Y and X–H. Here M is Hf, X is O, and Y is the molecule's O. At a metal, Y usually ends among several cations, of which M is only one and needn't be the nearest, so a film's different bonds can give much the same products. Energies over the free gas include the strain of making room in a cell of fixed volume, which a surface would spare, and which can outweigh the bonds' own energies in a dense film or for a large molecule. The molecule reacts alone, inside the film. A second molecule, a surface, a charge or a radical can lower the barrier greatly. Other reactions, as where H goes to an atom that isn't bonded to M, weren't searched, and may be easier or end lower. These products too may lie lower once they have moved further apart. The top is the path's highest saddle, and the barrier counts from the lowest minimum found before it, which is usually the intact molecule near the bond or bound to M. Its way through the film to that minimum isn't included, and may be the slower step. The potential also proposed other forms of the molecule and of the products near the path's two ends, and the ways between those and the path weren't followed. The energy of reaction is that of the products' lowest form found. Where the film relaxed lower once the gas was taken away, energies count from that. Rates are for one bond, by harmonic transition-state theory, with no tunnelling or back reaction. Only the molecule, M, X and X's own H vibrate, none more softly than 60 cm⁻¹. A prefactor goes with the barrier as given, and so holds the zero-point term. The rate at 1 bar is the rate once there times the chance that a molecule is there, in equilibrium with an ideal gas, and free energies have each gas at 1 bar. The film needn't last at these temperatures.", "search": "The cells have 716 such bonds. The potential searched 24 at random, and 24 more whose tops or products were their cell's lowest in a quicker look at the rest. At the random ones it found the molecule splitting at another bond first at 12, a saddle at 8, the molecule falling apart once it was put there at 3 and products that didn't last at 1. Those counts aren't DFT's.", "summary_eV": {"the lowest top over the free gas": {"note": "Of the 6 bonds studied, the molecule falls apart from a start with the bond already open at 1, splits at another bond first at 1 and falls apart with no barrier once it's put there at 1. The lowest start from which it falls apart lies about 0.6 eV over the free gas, in r²SCAN+rVV10. By the potential, the molecule splits at another bond first at 12 of 24 random bonds, so it may have easier ways to react."}, "the barrier at the bond with the lowest top": {"note": "Of the 6 bonds studied, the molecule falls apart from a start with the bond already open at 1, splits at another bond first at 1 and falls apart with no barrier once it's put there at 1. By the potential, the molecule splits at another bond first at 12 of 24 random bonds, so it may have easier ways to react."}, "the lowest energy of reaction": {"r²SCAN+rVV10": -0.39, "r²SCAN": 0.2, "rev-vdW-DF2": 0.04, "PBE0-D3(BJ)": -0.39, "note": "M and X stay bonded."}, "a typical top over the free gas": {"r²SCAN+rVV10": 3.76, "r²SCAN": 4.37, "rev-vdW-DF2": 4.04, "PBE0-D3(BJ)": 3.75, "note": "It's over 2 bonds. The potential found a path of this reaction's own at only 11 of 24 random bonds. Of the 3 typical bonds studied, the molecule falls apart from a start with the bond already open at 1. M and X stay bonded at 2 of them. A doubt at one of them: The path's own end is only 0.03 eV under its top, so the way on to the products' lowest form may pass higher."}, "a typical barrier": {"note": "None is given at a metal, where it would mostly measure dragging a bound molecule from another cation to a crowded bond."}, "a typical energy of reaction": {"r²SCAN+rVV10": 3.09, "r²SCAN": 3.69, "rev-vdW-DF2": 3.44, "PBE0-D3(BJ)": 3.04, "note": "It's over 3 bonds. The potential found a path of this reaction's own at only 11 of 24 random bonds. M and X stay bonded at 2 of them."}}, "methods_agree_on": {"the sign of the lowest energy of reaction": false, "the sign of a typical energy of reaction": true, "the order of the bonds' tops": true, "the order of their energies of reaction": true}, "bonds": [{"cell": 1, "atoms_M_and_X": [16, 87], "chosen_for": "being typical", "outcome": "With the bond already open, the molecule falls apart. It was let go from a structure that the potential had relaxed with the molecule held together, which is no minimum, and which r²SCAN+rVV10 at 400 eV puts about 4.2 eV over the free gas. ", "over_the_free_gas_and_the_bare_film_eV": {"products": {"r²SCAN+rVV10": 3.35, "r²SCAN": 3.95, "rev-vdW-DF2": 3.73, "PBE0-D3(BJ)": 3.28}}, "r²SCAN+rVV10": {"zero-point_energies_to_add_eV": {"products": 0.2}, "bare_film": {"M's_neighbours_Å": "O 1.93, O 2.08, O 2.08, O 2.10, O 2.12, O 2.20", "X's_neighbours_Å": "Hf 2.10, Hf 2.12, Hf 2.14, Hf 2.75", "angles_at_X_from_M_degrees": [89, 102, 137], "distances_Å": {"M–X": 2.12}, "Bader_charges": {"M": 2.63, "X": -1.33}, "gap_at_Γ_eV": {"r²SCAN+rVV10": 4.43, "PBE0-D3(BJ)": 6.33}}, "products": {"distances_Å": {"M–X": 3.54, "M–Y": 2.05, "Y–H": 1.88, "X–H": 0.97}, "Bader_charges": {"M": 2.59, "X": -1.31, "Y": -1.28, "H": 0.62}, "Y's_neighbours_Å": "C 1.37, Hf 2.05, Hf 2.14", "other_bonds_changed": {"made": {"Hf–O(Y)": 1, "Hf–C": 1}}, "gap_at_Γ_eV": {"r²SCAN+rVV10": 4.19, "PBE0-D3(BJ)": 6.11}}, "atoms_about_M_in_the_products_Å": "Hf(M) 0.00 0.00 0.00; O 1.62 0.72 0.80; O -0.99 -1.26 1.19; O 0.55 -1.81 -0.73; O(Y) 0.47 1.18 -1.62; O -0.81 1.89 0.48; O -1.65 -0.13 -1.45; H 1.47 2.31 -0.30; H(H) 1.79 0.00 -2.27; C 1.02 2.39 -1.29; Hf -0.63 0.63 -3.36; H 0.25 3.15 -1.50; O(X) 1.52 -0.17 -3.19; Hf 1.22 -2.38 -2.67; H 1.85 2.68 -1.91; O 3.02 -1.63 -1.64; O -0.53 -1.60 -3.51; O -2.01 2.15 -2.71; O 3.54 1.28 -1.97; O 0.71 2.26 -3.94; Hf 4.60 -0.41 -1.74; Hf 2.72 1.62 -3.84; O -0.28 0.24 -5.32; O 2.44 -2.37 -4.42; O 4.14 -0.10 -3.99; O 2.32 0.68 -5.51", "rates": {"25 °C": {"free_energy_of_reaction_eV": 4.15}, "400 °C": {"free_energy_of_reaction_eV": 4.97}, "900 °C": {"free_energy_of_reaction_eV": 6.05}}}}, {"cell": 1, "atoms_M_and_X": [24, 86], "chosen_for": "being typical", "outcome": "The path has one saddle. The molecule rests on another atom than M, and the barrier includes its move from there, where it may split more easily. The products' lowest form is 0.69 eV under the path's own end. M and X stay bonded in the products.", "over_the_free_gas_and_the_bare_film_eV": {"before the top": {"r²SCAN+rVV10": 2.22, "r²SCAN": 2.82, "rev-vdW-DF2": 2.59, "PBE0-D3(BJ)": 2.14}, "top": {"r²SCAN+rVV10": 4.28, "r²SCAN": 4.88, "rev-vdW-DF2": 4.55, "PBE0-D3(BJ)": 4.24}, "products": {"r²SCAN+rVV10": 3.13, "r²SCAN": 3.73, "rev-vdW-DF2": 3.48, "PBE0-D3(BJ)": 3.07}}, "barrier_eV": {"r²SCAN+rVV10": 2.06, "r²SCAN": 2.06, "rev-vdW-DF2": 1.96, "PBE0-D3(BJ)": 2.1}, "r²SCAN+rVV10": {"zero-point_energies_to_add_eV": {"before the top": 0.17, "top": 0.07, "products": 0.16}, "top's_imaginary_wavenumber_with_the_rest_of_the_film_held_per_cm": 435, "bare_film": {"M's_neighbours_Å": "O 2.07, O 2.16, O 2.18, O 2.20, O 2.21, O 2.23, O 2.27, O 2.41", "X's_neighbours_Å": "Hf 2.08, Hf 2.09, Hf 2.20", "angles_at_X_from_M_degrees": [103, 144], "distances_Å": {"M–X": 2.2}, "Bader_charges": {"M": 2.68, "X": -1.3}, "gap_at_Γ_eV": {"r²SCAN+rVV10": 4.43, "PBE0-D3(BJ)": 6.33}}, "before the top": {"distances_Å": {"M–X": 2.2, "M–Y": 3.66, "Y–H": 1.06, "X–H": 4.27}, "Bader_charges": {"M": 2.68, "X": -1.31, "Y": -1.25, "H": 0.65}, "Y's_neighbours_Å": "H 1.06, C 1.38, Hf 2.07", "other_bonds_changed": {"made": {"Hf–O(Y)": 1}, "parted": {"Hf–O": 2}}, "gap_at_Γ_eV": {"r²SCAN+rVV10": 4.34, "PBE0-D3(BJ)": 6.25}}, "top": {"distances_Å": {"M–X": 2.32, "M–Y": 2.32, "Y–H": 1.08, "X–H": 1.43}, "Bader_charges": {"M": 2.65, "X": -1.34, "Y": -1.24, "H": 0.64}, "other_bonds_changed": {"made": {"Hf–O": 1, "Hf–O(Y)": 1, "Hf–C": 1}, "parted": {"Hf–O": 1}}, "gap_at_Γ_eV": {"r²SCAN+rVV10": 4.24, "PBE0-D3(BJ)": 6.15}}, "products": {"distances_Å": {"M–X": 2.37, "M–Y": 2.18, "Y–H": 3.35, "X–H": 0.98}, "Bader_charges": {"M": 2.67, "X": -1.33, "Y": -1.22, "H": 0.63}, "Y's_neighbours_Å": "C 1.40, Hf 2.06, Hf 2.18", "other_bonds_changed": {"made": {"Hf–O": 1, "Hf–O(Y)": 1, "Hf–C": 1}, "parted": {"Hf–O": 1}}, "gap_at_Γ_eV": {"r²SCAN+rVV10": 4.12, "PBE0-D3(BJ)": 6.02}}, "atoms_about_M_at_the_top_Å": "Hf(M) 0.00 0.00 0.00; O -1.76 1.16 0.19; O 0.16 -2.01 -0.66; O 1.89 0.28 -0.94; O 1.52 -1.26 1.02; O -0.01 1.73 -1.45; H(H) -1.70 -0.75 1.27; O(X) -0.63 -0.49 2.18; O(Y) -1.99 -1.16 0.31; O 0.97 1.85 1.12; O -0.73 -0.45 -2.20; C -3.16 -0.83 -0.45; H -2.86 -0.76 -1.49; Hf 1.41 -1.08 3.00; H -3.71 0.03 -0.15; O -1.13 -3.15 1.97; Hf -3.47 1.46 1.34; O -2.38 -2.98 -1.26; O 1.57 0.90 3.60; Hf -2.82 -3.04 0.82; H -3.93 -1.60 -0.38; Hf -1.79 -1.35 3.73; O -3.34 -1.50 2.40; O 0.04 -2.29 4.26; O -0.94 0.18 4.82", "rates": {"25 °C": {"log10_prefactor_per_s": 14.7, "log10_rate_once_there_per_s": -20.1, "log10_rate_at_1_bar_per_s": -70.6, "its_range_over_the_methods": [-80.8, -70.0], "free_energy_of_reaction_eV": 3.87}, "400 °C": {"log10_prefactor_per_s": 14.1, "log10_rate_once_there_per_s": -1.3, "log10_rate_at_1_bar_per_s": -29.9, "its_range_over_the_methods": [-34.5, -29.7], "free_energy_of_reaction_eV": 4.65}, "900 °C": {"log10_prefactor_per_s": 14.0, "log10_rate_once_there_per_s": 5.1, "log10_rate_at_1_bar_per_s": -16.0, "its_range_over_the_methods": [-18.6, -15.8], "free_energy_of_reaction_eV": 5.66}}}}, {"cell": 1, "atoms_M_and_X": [36, 75], "chosen_for": "being typical", "outcome": "The path has one saddle. The barrier counts from another minimum of the molecule's, which lies 0.42 eV under the path's start. The products' lowest form is 0.40 eV under the path's own end. M and X stay bonded in the products.", "over_the_free_gas_and_the_bare_film_eV": {"before the top": {"r²SCAN+rVV10": 2.22, "r²SCAN": 2.82, "rev-vdW-DF2": 2.59, "PBE0-D3(BJ)": 2.14}, "top": {"r²SCAN+rVV10": 3.25, "r²SCAN": 3.86, "rev-vdW-DF2": 3.53, "PBE0-D3(BJ)": 3.25}, "products": {"r²SCAN+rVV10": 2.79, "r²SCAN": 3.39, "rev-vdW-DF2": 3.12, "PBE0-D3(BJ)": 2.78}}, "barrier_eV": {"r²SCAN+rVV10": 1.03, "r²SCAN": 1.04, "rev-vdW-DF2": 0.95, "PBE0-D3(BJ)": 1.11}, "r²SCAN+rVV10": {"zero-point_energies_to_add_eV": {"before the top": 0.17, "top": 0.08, "products": 0.19}, "top's_imaginary_wavenumber_with_the_rest_of_the_film_held_per_cm": 303, "bare_film": {"M's_neighbours_Å": "O 2.11, O 2.12, O 2.17, O 2.17, O 2.17, O 2.19, O 2.21", "X's_neighbours_Å": "Hf 2.13, Hf 2.17, Hf 2.18, Hf 2.27", "angles_at_X_from_M_degrees": [101, 106, 130], "distances_Å": {"M–X": 2.17}, "Bader_charges": {"M": 2.66, "X": -1.31}, "gap_at_Γ_eV": {"r²SCAN+rVV10": 4.43, "PBE0-D3(BJ)": 6.33}}, "before the top": {"distances_Å": {"M–X": 2.16, "M–Y": 2.07, "Y–H": 1.06, "X–H": 3.71}, "Bader_charges": {"M": 2.65, "X": -1.31, "Y": -1.25, "H": 0.65}, "Y's_neighbours_Å": "H 1.06, C 1.38, Hf 2.07", "other_bonds_changed": {"parted": {"Hf–O": 1, "Hf(M)–O": 1}}, "gap_at_Γ_eV": {"r²SCAN+rVV10": 4.34, "PBE0-D3(BJ)": 6.25}}, "top": {"distances_Å": {"M–X": 2.4, "M–Y": 2.1, "Y–H": 1.21, "X–H": 1.2}, "Bader_charges": {"M": 2.64, "X": -1.32, "Y": -1.2, "H": 0.6}, "gap_at_Γ_eV": {"r²SCAN+rVV10": 4.38, "PBE0-D3(BJ)": 6.29}}, "products": {"distances_Å": {"M–X": 2.17, "M–Y": 2.06, "Y–H": 2.93, "X–H": 1.03}, "Bader_charges": {"M": 2.66, "X": -1.32, "Y": -1.21, "H": 0.62}, "Y's_neighbours_Å": "C 1.37, Hf 2.06, Hf 2.48", "other_bonds_changed": {"made": {"Hf–O(Y)": 1, "Hf–O": 1, "Hf–C": 1}, "parted": {"Hf–O(X)": 1}}, "gap_at_Γ_eV": {"r²SCAN+rVV10": 3.93, "PBE0-D3(BJ)": 5.83}}, "atoms_about_M_at_the_top_Å": "Hf(M) 0.00 0.00 0.00; O -1.18 -1.26 1.13; O 0.72 -1.89 -0.54; O(Y) -0.24 1.93 -0.80; H(H) 0.95 1.70 -0.78; O 1.63 -0.09 1.40; O 0.37 -0.13 -2.11; O -1.83 -0.12 -1.24; O -0.46 1.56 1.57; O(X) 1.98 1.10 -0.80; C -0.42 2.16 -2.16; H -0.97 1.39 -2.68; Hf 3.42 -0.30 0.08; H 0.53 2.31 -2.65; O 3.01 -1.06 -1.88; Hf 2.01 0.35 -3.10; O 2.49 2.56 1.41; H -0.92 3.10 -2.12; O -2.31 3.15 0.33; O 1.06 3.97 -0.76; Hf 2.93 3.09 -0.72; Hf -0.66 4.30 0.34; O 2.73 2.25 -2.78; O 4.34 1.59 -0.03", "rates": {"25 °C": {"log10_prefactor_per_s": 14.4, "log10_rate_once_there_per_s": -3.1, "log10_rate_at_1_bar_per_s": -53.6, "its_range_over_the_methods": [-63.8, -53.6], "free_energy_of_reaction_eV": 3.57}, "400 °C": {"log10_prefactor_per_s": 13.8, "log10_rate_once_there_per_s": 6.1, "log10_rate_at_1_bar_per_s": -22.6, "its_range_over_the_methods": [-27.1, -22.5], "free_energy_of_reaction_eV": 4.4}, "900 °C": {"log10_prefactor_per_s": 13.7, "log10_rate_once_there_per_s": 9.3, "log10_rate_at_1_bar_per_s": -11.8, "its_range_over_the_methods": [-14.4, -11.8], "free_energy_of_reaction_eV": 5.48}}}, "doubts": ["Some of these results are doubtful; see the notes after them."], "notes_on_the_results": {"doubts": ["The path's own end is only 0.03 eV under its top, so the way on to the products' lowest form may pass higher."]}}, {"cell": 3, "atoms_M_and_X": [3, 57], "chosen_for": "a low top", "outcome": "The path has one saddle. M and X stay bonded in the products.", "over_the_free_gas_and_the_bare_film_eV": {"before the top": {"r²SCAN+rVV10": -0.21, "r²SCAN": 0.38, "rev-vdW-DF2": 0.12, "PBE0-D3(BJ)": -0.16}, "top": {"r²SCAN+rVV10": 0.69, "r²SCAN": 1.27, "rev-vdW-DF2": 1.05, "PBE0-D3(BJ)": 0.69}, "products": {"r²SCAN+rVV10": 0.49, "r²SCAN": 1.07, "rev-vdW-DF2": 0.87, "PBE0-D3(BJ)": 0.48}}, "barrier_eV": {"r²SCAN+rVV10": 0.9, "r²SCAN": 0.89, "rev-vdW-DF2": 0.93, "PBE0-D3(BJ)": 0.86}, "r²SCAN+rVV10": {"zero-point_energies_to_add_eV": {"before the top": 0.13, "top": 0.02, "products": 0.13}, "top's_imaginary_wavenumber_with_the_rest_of_the_film_held_per_cm": 810, "bare_film": {"M's_neighbours_Å": "O 2.04, O 2.06, O 2.06, O 2.07, O 2.08, O 2.40", "X's_neighbours_Å": "Hf 2.12, Hf 2.14, Hf 2.24, Hf 2.40", "angles_at_X_from_M_degrees": [88, 122, 132], "distances_Å": {"M–X": 2.4}, "Bader_charges": {"M": 2.65, "X": -1.36}, "gap_at_Γ_eV": {"r²SCAN+rVV10": 4.54, "PBE0-D3(BJ)": 6.44}}, "before the top": {"distances_Å": {"M–X": 2.46, "M–Y": 2.28, "Y–H": 1.04, "X–H": 2.45}, "Bader_charges": {"M": 2.67, "X": -1.35, "Y": -1.25, "H": 0.65}, "Y's_neighbours_Å": "H 1.04, C 1.45, Hf 2.28, Hf 2.50", "other_bonds_changed": {"made": {"Hf–O(Y)": 1}}, "gap_at_Γ_eV": {"r²SCAN+rVV10": 4.5, "PBE0-D3(BJ)": 6.41}}, "top": {"distances_Å": {"M–X": 2.61, "M–Y": 2.18, "Y–H": 1.22, "X–H": 1.22}, "Bader_charges": {"M": 2.65, "X": -1.36, "Y": -1.24, "H": 0.62}, "other_bonds_changed": {"made": {"Hf–O(Y)": 1}}, "gap_at_Γ_eV": {"r²SCAN+rVV10": 4.52, "PBE0-D3(BJ)": 6.44}}, "products": {"distances_Å": {"M–X": 2.67, "M–Y": 2.12, "Y–H": 2.31, "X–H": 1.0}, "Bader_charges": {"M": 2.64, "X": -1.39, "Y": -1.23, "H": 0.66}, "Y's_neighbours_Å": "C 1.41, Hf 2.12, Hf 2.17", "other_bonds_changed": {"made": {"Hf–O(Y)": 1}}, "gap_at_Γ_eV": {"r²SCAN+rVV10": 4.41, "PBE0-D3(BJ)": 6.32}}, "atoms_about_M_at_the_top_Å": "Hf(M) 0.00 0.00 0.00; O 0.16 -0.02 -2.01; O 0.39 -2.01 -0.12; O -1.07 -0.90 1.53; O 1.37 1.57 -0.36; O -1.13 1.77 -0.30; O(Y) 1.73 -0.07 1.33; H(H) 0.97 0.66 1.95; O(X) 0.22 1.62 2.03; Hf 0.17 3.19 0.51; O 3.18 -0.42 -0.70; H 2.22 -2.07 1.36; C 2.55 -1.14 1.80; Hf 3.33 1.20 0.33; H 2.50 -1.16 2.88; H 3.58 -1.00 1.48; Hf -1.78 2.34 3.00; O 1.25 0.16 4.06; O 3.21 1.81 2.38; Hf 1.60 2.08 3.66; O -0.54 4.06 2.27; O -0.28 2.75 4.53", "rates": {"25 °C": {"log10_prefactor_per_s": 14.4, "log10_rate_once_there_per_s": -0.8, "log10_rate_at_1_bar_per_s": -9.3, "its_range_over_the_methods": [-19.1, -9.3], "free_energy_of_reaction_eV": 1.2}, "400 °C": {"log10_prefactor_per_s": 13.6, "log10_rate_once_there_per_s": 6.9, "log10_rate_at_1_bar_per_s": -2.8, "its_range_over_the_methods": [-7.1, -2.8], "free_energy_of_reaction_eV": 1.99}, "900 °C": {"log10_prefactor_per_s": 13.4, "log10_rate_once_there_per_s": 9.6, "log10_rate_at_1_bar_per_s": -0.3, "its_range_over_the_methods": [-2.8, -0.3], "free_energy_of_reaction_eV": 3.0}}}}, {"cell": 3, "atoms_M_and_X": [23, 67], "chosen_for": "low products", "outcome": "By the potential, the molecule splits at another bond first, so only these products are given, as DFT relaxed them from the potential's. M and X stay bonded in the products.", "over_the_free_gas_and_the_bare_film_eV": {"products": {"r²SCAN+rVV10": -0.35, "r²SCAN": 0.25, "rev-vdW-DF2": 0.01, "PBE0-D3(BJ)": -0.28}}, "r²SCAN+rVV10": {"zero-point_energies_to_add_eV": {"products": 0.11}, "bare_film": {"M's_neighbours_Å": "O 2.00, O 2.08, O 2.08, O 2.10, O 2.16, O 2.25", "X's_neighbours_Å": "Hf 1.99, Hf 2.05, Hf 2.25", "angles_at_X_from_M_degrees": [106, 140], "distances_Å": {"M–X": 2.25}, "Bader_charges": {"M": 2.63, "X": -1.28}, "gap_at_Γ_eV": {"r²SCAN+rVV10": 4.54, "PBE0-D3(BJ)": 6.44}}, "products": {"distances_Å": {"M–X": 2.49, "M–Y": 2.31, "Y–H": 2.89, "X–H": 0.98}, "Bader_charges": {"M": 2.59, "X": -1.33, "Y": -1.27, "H": 0.63}, "Y's_neighbours_Å": "C 1.44, Hf 2.21, Hf 2.22, Hf 2.31", "other_bonds_changed": {"made": {"Hf–O(Y)": 2, "Hf–O": 2}, "parted": {"Hf–O": 1, "Hf(M)–O": 1}}, "gap_at_Γ_eV": {"r²SCAN+rVV10": 4.54, "PBE0-D3(BJ)": 6.46}}, "atoms_about_M_in_the_products_Å": "Hf(M) 0.00 0.00 0.00; O -1.11 1.29 1.01; O 0.50 -1.46 1.25; O -1.05 -1.42 -1.03; O 2.06 0.36 0.03; O(Y) 0.81 0.06 -2.16; O(X) -1.72 1.10 -1.42; H(H) -1.30 1.96 -1.61; H 0.58 2.12 -2.10; O 1.92 -2.15 -1.17; C 0.67 1.32 -2.84; Hf 0.04 -1.90 -2.83; Hf 2.96 -0.45 -1.89; Hf -2.94 2.17 0.10; H -0.22 1.32 -3.46; O -1.43 3.43 -0.48; H 1.54 1.51 -3.47; O -1.70 -0.79 -3.64; Hf -3.13 0.40 -2.86; O -4.42 1.05 -0.90; O 2.71 -0.25 -4.00; O -3.71 2.46 -2.82", "rates": {"25 °C": {"free_energy_of_reaction_eV": 0.33}, "400 °C": {"free_energy_of_reaction_eV": 1.1}, "900 °C": {"free_energy_of_reaction_eV": 2.06}}}}, {"cell": 3, "atoms_M_and_X": [31, 42], "chosen_for": "a low top", "outcome": "Once put beside the bond, the molecule falls apart with no barrier. It was let go from a structure that the potential had relaxed with the molecule held together, which is no minimum, and which r²SCAN+rVV10 at 400 eV puts about 0.6 eV over the free gas. M and X stay bonded in the products.", "over_the_free_gas_and_the_bare_film_eV": {"products": {"r²SCAN+rVV10": -0.39, "r²SCAN": 0.2, "rev-vdW-DF2": 0.04, "PBE0-D3(BJ)": -0.39}}, "r²SCAN+rVV10": {"zero-point_energies_to_add_eV": {"products": 0.14}, "bare_film": {"M's_neighbours_Å": "O 1.92, O 2.05, O 2.10, O 2.12, O 2.12, O 2.39, O 2.75", "X's_neighbours_Å": "Hf 1.92, Hf 2.01", "angles_at_X_from_M_degrees": [113], "distances_Å": {"M–X": 1.92}, "Bader_charges": {"M": 2.59, "X": -1.23}, "gap_at_Γ_eV": {"r²SCAN+rVV10": 4.54, "PBE0-D3(BJ)": 6.44}}, "products": {"distances_Å": {"M–X": 2.07, "M–Y": 2.18, "Y–H": 2.11, "X–H": 0.97}, "Bader_charges": {"M": 2.65, "X": -1.28, "Y": -1.24, "H": 0.62}, "Y's_neighbours_Å": "C 1.42, Hf 2.16, Hf 2.18", "other_bonds_changed": {"made": {"Hf–O(Y)": 1}}, "gap_at_Γ_eV": {"r²SCAN+rVV10": 4.52, "PBE0-D3(BJ)": 6.43}}, "atoms_about_M_in_the_products_Å": "Hf(M) 0.00 0.00 0.00; O 0.14 1.48 -1.40; O -0.08 0.60 1.95; O(X) -0.05 -1.76 -1.09; O -1.91 0.25 -0.77; O 1.77 -0.78 0.84; O(Y) -1.42 -1.38 0.91; H(H) -0.74 -2.38 -0.82; H 0.37 -2.42 1.18; O 2.02 -0.55 -2.04; O 2.49 1.56 -0.09; C -0.70 -2.51 1.39; Hf -3.26 -1.28 -0.21; Hf -1.86 0.60 3.05; H -0.85 -2.57 2.46; O -3.32 0.35 1.51; H -1.05 -3.41 0.91; Hf 0.85 -2.20 -2.88; O -0.67 -0.78 -3.58; O -2.79 -3.30 -0.46; O -2.15 -1.26 3.61; O -0.24 -4.03 -2.35; Hf -1.98 -4.81 -1.56", "rates": {"25 °C": {"free_energy_of_reaction_eV": 0.33}, "400 °C": {"free_energy_of_reaction_eV": 1.1}, "900 °C": {"free_energy_of_reaction_eV": 2.08}}}}], "run_times": ["r²SCAN+rVV10 relaxation of the film alone, in VASP, 3 runs (108 atoms): 237 to 592 s each on 16 vCPUs (AMD EPYC, Intel Xeon).", "a search for the reaction's paths with the learned potential PET-MAD and D3(BJ), 3 runs (114 atoms): 6,250 to 7,853 s each on 8 vCPUs (AMD EPYC).", "r²SCAN+rVV10 search for the saddle and its two sides, in VASP, with the learned potential PET-MAD choosing the steps, 5 runs (114 atoms): 804 to 2,841 s each on 16 vCPUs (AMD EPYC, Intel Xeon).", "r²SCAN+rVV10 relaxation of the products, in VASP, with the learned potential PET-MAD choosing the steps, 6 runs (114 atoms): 221 to 539 s each on 16 vCPUs (AMD EPYC, Intel Xeon).", "single points in r²SCAN+rVV10, then rev-vdW-DF2, then r²SCAN, then PBE0-D3(BJ), in VASP, 15 runs (6 to 114 atoms): 226 to 4,014 s each on 16 vCPUs (AMD EPYC, Intel Xeon).", "r²SCAN+rVV10 vibrations of the reacting atoms, by finite differences, in VASP, 18 runs (108 to 114 atoms): 781 to 5,098 s each on 16 vCPUs (AMD EPYC, Intel Xeon).", "r²SCAN+rVV10 single points with no spin, opposed spins and as a triplet, in VASP, 9 runs (114 atoms): 1,079 to 2,219 s each on 16 vCPUs (AMD EPYC, Intel Xeon).", "r²SCAN+rVV10 relaxation of the film once the gas is taken out, in VASP, with the learned potential PET-MAD choosing the steps, 6 runs (108 atoms): 536 to 1,337 s each on 16 vCPUs (AMD EPYC, Intel Xeon).", "r²SCAN+rVV10 relaxation and vibrations of the free gas, in VASP (6 atoms): 964 s on 16 vCPUs (AMD EPYC)."]}